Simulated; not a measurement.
{"formula": "Cu2Zn3(SO4)2(OH)6·4H2O", "space_group": "P-1", "property": "magnetic ordering temperature, exchange couplings and magnons", "method": {"name": "r²SCAN+U (U = 3 eV on Cu) fit to collinear orders' energies, with a classical Monte Carlo", "program": "The DFT code and UppASD 6.0.2", "known_error": "Our tests had too few crystals with such spins to give its error."}, "notes": ["These values belong to the calculated collinear order, which may well not be the real one, and another order would have others.", "The couplings are from the energies of collinear orders, with the relaxed crystal held. 15 runs were made, in cells of up to 78 atoms. The k-meshes have 16 to 32 points.", "Without a U, this fit gave KCuF₃ five times its measured temperature, so with spins on Cu its temperatures may be far too high.", "The model leaves out anisotropy, which can hold a collinear order against a small gain.", "The Curie–Weiss temperature is much rougher than an ordering temperature, and can have the wrong sign where couplings compete.", "A coupling's neighbours are the number of such pairs that an atom of its first site has, on average.", "With the same couplings, quantum spins S would have mean-field and Curie–Weiss temperatures (S + 1)/S times as large as these classical ones.", "With a U the couplings and magnons may still be too strong. Classical spins order too low, which can hide that in the temperature.", "An element's sites are numbered as they come in the structure.", "The remaining notes are on the crystal's structure and ground state.", "In our tests on ten oxides and oxychlorides of divalent Cu, the gap in r²SCAN with a U missed measured ones by 0.4 eV on average, and was from 1.0 too narrow to 0.4 too wide.", "r²SCAN+U can choose the wrong magnetic order, or give one to a crystal that really has none."], "caution": "Some of these results are doubtful; see the notes after them.", "structure": {"cell": {"a": 5.387, "b": 6.343, "c": 10.491, "alpha": 94.89, "beta": 89.27, "gamma": 90.38}, "sites": [["Cu", "1a", 0, 0, 0], ["Cu", "1c", 0, 0.5, 0], ["Zn", "1b", 0, 0, 0.5], ["Zn", "2i", 0.4892, 0.7499, 0.0048], ["H", "2i", 0.107, 0.7877, 0.1803], ["H", "2i", 0.1852, 0.3335, 0.6371], ["H", "2i", 0.2169, 0.647, 0.4341], ["H", "2i", 0.3239, 0.499, 0.8215], ["H", "2i", 0.3073, 0.9895, 0.8186], ["H", "2i", 0.3462, 0.7293, 0.5652], ["H", "2i", 0.4158, 0.1987, 0.5864], ["S", "2i", 0.2293, 0.2976, 0.2801], ["O", "2i", 0.0683, 0.4725, 0.3334], ["O", "2i", 0.1361, 0.7658, 0.0892], ["O", "2i", 0.1481, 0.0953, 0.3281], ["O", "2i", 0.2077, 0.2756, 0.1376], ["O", "2i", 0.2439, 0.1894, 0.6183], ["O", "2i", 0.283, 0.7745, 0.4837], ["O", "2i", 0.32, 0.4846, 0.9125], ["O", "2i", 0.3214, 0.9966, 0.9105], ["O", "2i", 0.4904, 0.3464, 0.3134]], "relaxed_in": "r²SCAN+U (U = 3 eV on Cu)", "starting_structure": "a measured one from the Crystallography Open Database"}, "values": {"curie_temperature_K": null, "mean_field_temperature_K": null, "curie_weiss_temperature_K": -1.5, "model_keeps_the_order": false, "magnon_bandwidth_meV": null, "mean_spins_with_what_they_induce_μB": {"Cu1": 1.0, "Cu2": 1.0}, "chief_couplings": [{"pair": "Cu1–Cu2", "distance_Å": 3.17, "neighbours": 2, "spins": "opposed", "J_meV": 0.16}, {"pair": "Cu1–Cu2", "distance_Å": 6.23, "neighbours": 2, "spins": "opposed", "J_meV": -0.43}, {"pair": "Cu1–Cu1", "distance_Å": 5.39, "neighbours": 2, "spins": "parallel", "J_meV": 0.06}, {"pair": "Cu2–Cu2", "distance_Å": 5.39, "neighbours": 2, "spins": "parallel", "J_meV": 0.09}, {"pair": "Cu2–Cu2", "distance_Å": 6.34, "neighbours": 2, "spins": "parallel", "J_meV": 0.01}]}, "ground_state": {"method": "r²SCAN+U", "program": "dft", "energy_above_hull_meV_per_atom": 0, "magnetic_order": "ferrimagnetic"}, "notes_on_the_results": {"notes": ["They are fitted to E = −Σ J e·e over pairs of unit vectors, so a positive J favours parallel spins. There are 7 couplings, out to 10.5 Å, which take in those of longer bonds. Of the couplings, 2 are too small to tell from none, and taken as none. The fit has no separate term for one bond within that reach. The fit misses the energies by 0.00 meV per spin, where those energies span 1.2 meV per spin. One of the orders lies 0.18 meV per spin below the calculated order.", "All of one atom's couplings add up to: Cu1 +0.66, Cu2 +0.74 meV. In such a sum each counts as positive where it favours this order. In the model, parallel spins lie 0.54 meV per spin above this order, with the structure held.", "Cooled in UppASD, the model ends in a spiral or canted state, 0.18 meV per spin below this order. That gain is 33.6% of the cooled state's energy. In that state the Cu1–Cu2 pairs at 3.17 Å that are opposed in this order have a mean cosine of +1.00, and the Cu2–Cu2 pairs at 5.39 Å that are parallel in this order have a mean cosine of −1.00.", "In a classical Monte Carlo (UppASD) the cooled state orders at 1.3 K, against 4.1 K in mean field. Since that state isn't the collinear order that was calculated, neither of its temperatures is given as a value. In one direction its order has next to no stiffness, since its layers or chains are hardly coupled or since couplings cancel, and a lone layer or chain of such spins never quite orders. So the Monte Carlo's figure is only an estimate: the temperature at which the order spreads across the finite sample that was simulated, or across one of its layers. Whether and where the real crystal orders would depend on its anisotropy and on quantum fluctuations, which are left out.", "The remaining notes are on the crystal's structure and ground state.", "Its opposed Cu moments are equal, as in an antiferromagnet, and it counts as ferrimagnetic only because no symmetry relates their sites."]}, "run_times": {"this_property": ["r²SCAN+U single point, 15 runs (spin-polarised): from 18 s (39 atoms, 32 k-points) to 46 s (78 atoms, 18 k-points) on 16 vCPUs (AMD EPYC), summing to 7.4 min.", "UppASD, classical Heisenberg Monte Carlo temperature scan with the model's ground state (2 spins and 7 couplings per cell, supercells of some thousands of spins): 76 s on 16 vCPUs (AMD EPYC).", "Together these used 2.3 vCPU-hours."]}}